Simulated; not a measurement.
{"formula": "Ba3NiSn2O9", "space_group": "P-3m1", "property": "magnetic moments under pressure", "method": {"name": "r²SCAN+U (U = 2.4 eV on Ni), from cells of slightly less and more volume with the shape and atoms relaxed, at 0 K", "program": "dft", "known_error": "In our tests of r²SCAN on three strongly magnetic metals, the net moment's fall with pressure was within 12% of the measured one in two of them, but three times too small in YFe₂, and in 29 crystals whose d ln m/d ln V was 1 or more, another meta-GGA found no magnetic order in half, and typically differed by a factor of two in the rest."}, "notes": ["The values leave out spin–orbit coupling.", "The remaining notes are on the crystal's structure and ground state.", "r²SCAN+U can choose the wrong magnetic order, or give one to a crystal that really has none."], "caution": "The crystal's structure or ground state is in some doubt; see the notes after the results.", "structure": {"cell": {"a": 5.756, "c": 7.06}, "sites": [["Ba", "1a", 0, 0, 0], ["Ba", "2d", "1/3", "2/3", 0.3411], ["Ni", "1b", 0, 0, 0.5], ["Sn", "2d", "1/3", "2/3", 0.8296], ["O", "3e", 0.5, 0, 0], ["O", "6i", 0.1632, 0.8368, 0.6621]], "relaxed_in": "r²SCAN+U (U = 2.4 eV on Ni)", "starting_structure": "a calculated one from the Alexandria database"}, "values": {"log_moment_slope_with_log_volume": 6.15, "hydrostatic_bulk_modulus_GPa": 111}, "ground_state": {"method": "r²SCAN+U", "program": "dft", "energy_above_hull_meV_per_atom": 117, "magnetic_order": "ferrimagnetic"}, "notes_on_the_results": {"notes": ["With 2% less and more volume (steps of 0.02 in ln V), and the shape and atoms relaxed, in the same magnetic order, the pressure changes by +2.29 and −2.16 GPa, which is a bulk modulus of 111 GPa. Each 1% of volume changes a by 0.31% and c by 0.38%.", "The integral of the spin density's size, which is 0.17 μB per atom, changes by −14.03% when squeezed and by +10.58% when stretched, so d ln m/d ln V is 6.15.", "The remaining notes are on the crystal's structure and ground state.", "The ground state's Fermi level lies about 0.9 eV below a gap of about 1.1 eV, with 2 holes between them for every 15 atoms.", "The crystal comes out as a metal with its U, which suits insulators: a U favours moments, and an order of charges or orbitals that would open a gap can be missed."]}, "run_times": {"this_property": ["r²SCAN+U relaxation in a fixed cell, 7 runs (15 atoms, 525 k-points, spin-polarised): from 22 s (2 steps) to 66 s (5 steps) on 16 vCPUs (Intel Xeon), summing to 4.3 min."]}}